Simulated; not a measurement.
{"material": "amorphous SiO₂/largely crystalline HfO₂ with an oxide layer of 50% Ba and 50% Li", "family": "dipole layers between amorphous silica and largely crystalline hafnia", "design": {"dopant": "Li", "codopant": "Ba", "share": 50}, "added_cations_1e14_per_cm2": {"Ba": 3.63, "Li": 3.63}, "method": "Learned potentials made this structure. NEP89 quenched the two films, and PET-MAD relaxed them, and then, with every mass set to 25 u, melted the middle of the stack at 5000 K, held it at 3200 K for 4.5 ps, cooled it to 1400 K in 9 ps and then to 100 K, and relaxed it. r²SCAN at 500 eV (PAW, Γ point, dipole correction) then relaxed it for up to 12 steps, towards 0.12 eV/Å. Atoms tagged 0 stayed where the potentials put them, and those tagged 2 moved as one body. The undoped stacks' and crystalline oxides' values were calculated beforehand in the DFT code, with the same PAW files. A threshold shift is the vacuum step of a blank, which is the same stack with a layer of HfO₂, less this stack's.", "check_against_measurements": "This method missed its check: for six elements, differences between mean shifts were 0.32 V off, where 0.25 was allowed and predicting no change gives 0.44. That supports a large change's direction, and not its size. The other quantities are unchecked. No measured shift was compared for Ba. No measured shift was compared for Li.", "limits": "There is no silicon channel, gate metal or fixed charge, and the layer was put at the interface by hand. The potentials have no explicit long-range electrostatics. PET-MAD's energies favour large dipoles more than r²SCAN's do, so it probably exaggerates differences between layers. The slab's free faces can set its gap. The melt's height is fixed by an assumed volume for each oxide, which the added thickness mostly repeats.", "note": "This is one small glass. Its step scatters from glass to glass by 0.6 to 1.2 V, depending on the layer, so only the mean of many is a prediction. A state's shares are as the DFT code divides it among the atoms, and another division would give other shares.", "zero_of_the_shifts": "The blank only adds HfO₂ to HfO₂, which should shift nothing, yet its vacuum step lies 0.26 ± 0.05 V from that of the stack with no layer, for an unknown cause. So the zero of these shifts is unsure by about that much, and those from the blank were mostly more negative than the measured ones.", "threshold_shift_of_all_cells_V": {"mean": -1.158, "standard_error": 0.077, "cells": 126, "mean_from_the_stack_with_no_layer": -0.893}, "r2SCAN": {"vacuum_step_hafnia_less_silica_eV": -0.701, "slab_gap_eV": 4.178, "highest_filled_state_shares": {"O": 0.94, "Si": 0.04, "Hf": 0.0, "Li": 0.02, "Ba": 0.0}, "lowest_empty_state_shares": {"O": 0.57, "Si": 0.03, "Hf": 0.3, "Li": 0.02, "Ba": 0.09}, "threshold_shift_V": -1.14, "largest_force_left_eV_per_angstrom": 0.076, "dopants": {"Ba": {"effective_coordination_number": 5.77, "oxygen_bond_angstrom": 2.69, "share_of_its_oxygens_on_Si": 0.79, "share_of_its_oxygens_on_Hf": 0.37}, "Li": {"effective_coordination_number": 3.33, "oxygen_bond_angstrom": 1.937, "share_of_its_oxygens_on_Si": 1.0, "share_of_its_oxygens_on_Hf": 0.13}}, "Si_O_Si_bridges": 39, "oxygens_on_one_Si": 18, "O_O_bonds": 0}, "structure_from_the_learned_potentials": {"cell_angstrom": [10.5, 10.5, 29.0], "elements": "O Si O Si O O Si Si O Si O Si O O O O Si O O O O Si Si O O O Si O O O O O Si O O O O Si O O O O Si O O Si Si Si O O O Si O O Si O O O O O O Si Si O O O O O Si Si Si Si O Hf O O Hf O O O Hf Hf O O O Hf O Hf O Hf O O Hf O O O O Hf O O O O O Hf Hf O O Hf Hf O O Hf Hf O Hf O O Hf O O O O O O O O Hf O Hf O Hf O O O O O O Hf O O O Hf Hf Hf Li O Li Ba O Li Ba O O Ba Ba O O Li", "tags": "00111000011111000101011110011001010101110110101111110011011000000000001111222222211212111121222212111111212122222222212111122221112212121111211111111111111111", "positions_angstrom": [[10.264, 2.8, 5.602], [2.263, 7.018, 7.147], [4.033, 7.517, 10.949], [9.142, 1.413, 16.648], [6.012, 9.071, 10.702], [3.798, 2.827, 8.392], [10.419, 5.594, 7.642], [8.931, 3.667, 6.111], [3.517, 6.931, 6.144], [6.765, 5.965, 16.102], [7.041, 0.99, 10.539], [3.909, 2.47, 10.053], [4.848, 3.488, 10.764], [4.429, 0.885, 10.257], [2.628, 7.058, 8.727], [5.298, 7.05, 7.968], [6.586, 6.3, 8.56], [9.492, 2.781, 17.535], [7.691, 7.498, 8.625], [9.154, 6.414, 10.749], [1.378, 5.684, 6.964], [10.4, 0.558, 12.486], [6.404, 0.44, 16.308], [9.101, 2.569, 10.092], [0.384, 0.384, 10.934], [4.754, 1.205, 6.45], [3.985, 2.627, 6.787], [7.424, 3.33, 11.969], [8.932, 1.269, 12.403], [5.816, 10.239, 8.421], [1.142, 0.468, 6.233], [5.296, 6.471, 15.504], [9.658, 3.0, 8.673], [1.034, 1.604, 13.028], [2.437, 2.69, 6.239], [0.269, 6.565, 13.308], [10.167, 6.987, 8.419], [5.654, 7.523, 11.135], [2.434, 2.528, 10.848], [7.569, 1.634, 16.184], [7.506, 3.908, 5.325], [1.505, 8.476, 10.728], [5.811, 0.051, 10.016], [3.308, 9.922, 7.543], [10.391, 9.65, 13.22], [5.055, 7.336, 6.38], [0.479, 9.576, 10.055], [9.055, 7.432, 9.531], [6.202, 6.193, 10.161], [9.08, 0.294, 17.877], [9.494, 8.921, 10.009], [1.575, 5.722, 12.926], [1.452, 8.335, 6.639], [1.031, 9.946, 8.639], [2.576, 7.28, 10.358], [3.276, 2.696, 13.486], [5.306, 8.948, 6.157], [1.948, 6.076, 11.295], [6.239, 7.17, 12.563], [5.923, 6.235, 5.515], [10.247, 4.506, 8.825], [1.723, 9.815, 7.217], [6.281, 4.722, 6.086], [6.855, 5.044, 7.575], [4.933, 3.802, 6.158], [8.547, 2.899, 7.494], [9.44, 5.187, 6.421], [0.447, 2.175, 8.087], [0.943, 2.064, 6.518], [4.836, 10.209, 7.115], [2.084, 2.738, 12.436], [8.062, 2.039, 11.263], [4.048, 4.231, 16.31], [2.38, 6.642, 19.46], [0.653, 6.318, 23.612], [0.648, 8.76, 23.673], [9.403, 2.372, 23.25], [2.399, 6.367, 21.653], [4.148, 6.317, 23.61], [2.4, 1.12, 21.669], [2.399, 7.613, 23.242], [7.68, 4.069, 18.152], [0.616, 0.042, 20.038], [9.399, 9.092, 21.86], [7.252, 4.417, 15.951], [5.902, 2.372, 23.251], [4.008, 2.391, 19.753], [7.673, 9.201, 18.364], [9.144, 8.002, 17.898], [3.916, 3.82, 18.3], [5.896, 6.371, 21.652], [5.18, 0.751, 15.353], [0.652, 4.954, 22.135], [2.4, 3.838, 21.854], [7.651, 8.76, 23.675], [0.65, 3.516, 23.669], [5.897, 8.262, 18.183], [9.4, 7.616, 23.243], [7.784, 2.507, 19.562], [6.561, 5.873, 17.754], [7.687, 7.771, 19.925], [2.214, 2.674, 17.902], [4.218, 5.226, 19.758], [0.608, 3.991, 18.401], [4.15, 10.206, 22.151], [0.759, 5.185, 20.011], [9.403, 6.368, 21.656], [3.418, 6.051, 15.987], [7.651, 10.208, 22.153], [5.902, 3.842, 21.856], [7.651, 1.074, 23.628], [2.401, 2.37, 23.251], [0.65, 10.206, 22.152], [9.404, 3.838, 21.852], [7.654, 4.954, 22.132], [0.654, 1.073, 23.628], [4.148, 8.758, 23.671], [9.456, 1.272, 19.65], [4.151, 1.072, 23.626], [5.847, 0.343, 17.911], [7.268, 9.572, 16.236], [10.233, 0.962, 15.621], [5.821, 3.151, 18.202], [5.901, 9.096, 21.864], [7.654, 3.517, 23.666], [5.901, 1.124, 21.669], [5.899, 7.614, 23.242], [4.189, 10.443, 20.018], [9.492, 6.775, 19.48], [7.621, 10.498, 20.012], [4.15, 4.954, 22.134], [2.399, 9.092, 21.86], [7.516, 5.172, 19.945], [9.401, 1.119, 21.67], [4.042, 7.779, 19.851], [7.648, 6.319, 23.606], [0.543, 2.533, 19.753], [2.299, 1.162, 19.485], [2.196, 5.272, 17.832], [2.669, 10.49, 17.882], [4.15, 3.515, 23.667], [5.902, 1.548, 19.593], [4.119, 9.179, 18.39], [5.976, 6.713, 19.581], [0.192, 5.262, 10.58], [7.77, 6.909, 15.276], [6.276, 4.377, 10.857], [8.389, 5.573, 13.042], [1.2, 4.146, 12.641], [0.198, 8.096, 12.286], [2.364, 1.27, 15.514], [9.475, 5.23, 18.11], [0.768, 7.694, 19.501], [5.651, 2.994, 14.092], [9.743, 8.624, 15.481], [2.652, 5.954, 14.131], [3.178, 7.582, 17.371], [6.244, 7.749, 14.329]]}, "structure_after_r2SCAN": {"cell_angstrom": [10.5, 10.5, 29.0], "elements": "O Si O Si O O Si Si O Si O Si O O O O Si O O O O Si Si O O O Si O O O O O Si O O O O Si O O O O Si O O Si Si Si O O O Si O O Si O O O O O O Si Si O O O O O Si Si Si Si O Hf O O Hf O O O Hf Hf O O O Hf O Hf O Hf O O Hf O O O O Hf O O O O O Hf Hf O O Hf Hf O O Hf Hf O Hf O O Hf O O O O O O O O Hf O Hf O Hf O O O O O O Hf O O O Hf Hf Hf Li O Li Ba O Li Ba O O Ba Ba O O Li", "tags": "00111000011111000101011110011001010101110110101111110011011000000000001111222222211212111121222212111111212122222222212111122221112212121111211111111111111111", "positions_angstrom": [[10.264, 2.8, 5.602], [2.263, 7.018, 7.147], [3.981, 7.401, 10.993], [8.901, 1.084, 16.182], [5.884, 9.048, 10.684], [3.798, 2.827, 8.392], [10.419, 5.594, 7.642], [8.931, 3.667, 6.111], [3.517, 6.931, 6.144], [6.577, 5.665, 15.776], [6.941, 0.975, 10.47], [3.794, 2.426, 10.039], [4.683, 3.406, 10.872], [4.319, 0.84, 10.23], [2.628, 7.058, 8.727], [5.298, 7.05, 7.968], [6.586, 6.3, 8.56], [9.25, 2.458, 17.035], [7.691, 7.498, 8.625], [9.152, 6.418, 10.746], [1.378, 5.684, 6.964], [10.231, 0.491, 12.389], [6.16, 0.101, 15.84], [9.068, 2.541, 10.065], [0.261, 0.442, 10.836], [4.754, 1.205, 6.45], [3.985, 2.627, 6.787], [7.306, 3.305, 11.811], [8.755, 1.182, 12.338], [5.816, 10.239, 8.421], [1.142, 0.468, 6.233], [5.148, 6.219, 15.168], [9.658, 3.0, 8.673], [0.808, 1.602, 12.916], [2.437, 2.69, 6.239], [0.119, 6.521, 13.225], [10.167, 6.987, 8.419], [5.604, 7.49, 11.142], [2.265, 2.478, 10.706], [7.33, 1.286, 15.711], [7.506, 3.908, 5.325], [1.537, 8.531, 10.719], [5.716, 0.022, 10.004], [3.308, 9.922, 7.543], [10.295, 9.514, 12.959], [5.055, 7.336, 6.38], [0.476, 9.592, 10.055], [9.054, 7.422, 9.519], [6.173, 6.164, 10.147], [8.811, -0.056, 17.393], [9.507, 8.889, 10.021], [1.379, 5.667, 12.743], [1.452, 8.335, 6.639], [1.031, 9.946, 8.639], [2.532, 7.284, 10.342], [2.998, 2.72, 13.338], [5.306, 8.948, 6.157], [1.788, 6.073, 11.162], [6.25, 7.181, 12.544], [5.923, 6.235, 5.515], [10.247, 4.506, 8.825], [1.723, 9.815, 7.217], [6.281, 4.722, 6.086], [6.855, 5.044, 7.575], [4.933, 3.802, 6.158], [8.547, 2.899, 7.494], [9.44, 5.187, 6.421], [0.447, 2.175, 8.087], [0.943, 2.064, 6.518], [4.836, 10.209, 7.115], [1.834, 2.722, 12.271], [7.974, 2.003, 11.178], [3.935, 3.906, 15.945], [2.151, 6.252, 19.041], [0.423, 5.901, 23.169], [0.418, 8.343, 23.23], [9.172, 1.955, 22.807], [2.169, 5.95, 21.21], [3.918, 5.9, 23.167], [2.17, 0.703, 21.226], [2.169, 7.196, 22.799], [7.462, 3.687, 17.735], [0.39, -0.359, 19.587], [9.169, 8.675, 21.417], [7.061, 4.126, 15.539], [5.672, 1.955, 22.808], [3.795, 1.986, 19.328], [7.42, 8.821, 17.901], [8.952, 7.678, 17.528], [3.71, 3.432, 17.9], [5.666, 5.954, 21.209], [4.928, 0.437, 14.906], [0.422, 4.537, 21.692], [2.17, 3.421, 21.41], [7.42, 8.343, 23.232], [0.42, 3.099, 23.226], [5.653, 7.875, 17.727], [9.17, 7.199, 22.8], [7.589, 2.112, 19.118], [6.302, 5.467, 17.397], [7.433, 7.403, 19.484], [2.01, 2.297, 17.48], [3.976, 4.833, 19.35], [0.383, 3.622, 17.942], [3.92, 9.789, 21.708], [0.556, 4.76, 19.57], [9.172, 5.951, 21.213], [3.289, 5.726, 15.669], [7.421, 9.791, 21.71], [5.671, 3.425, 21.413], [7.421, 0.657, 23.185], [2.17, 1.952, 22.808], [0.42, 9.789, 21.709], [9.174, 3.421, 21.408], [7.423, 4.537, 21.689], [0.423, 0.656, 23.185], [3.918, 8.341, 23.228], [9.234, 0.845, 19.21], [3.921, 0.655, 23.184], [5.641, -0.02, 17.452], [6.976, 9.206, 15.724], [10.03, 0.631, 15.195], [5.613, 2.752, 17.791], [5.671, 8.679, 21.42], [7.424, 3.1, 23.223], [5.67, 0.707, 21.226], [5.669, 7.197, 22.799], [3.97, 10.047, 19.583], [9.245, 6.399, 19.065], [7.389, 10.095, 19.557], [3.92, 4.537, 21.691], [2.169, 8.676, 21.417], [7.305, 4.784, 19.53], [9.171, 0.702, 21.227], [3.82, 7.393, 19.445], [7.418, 5.902, 23.163], [0.288, 2.129, 19.26], [2.068, 0.782, 19.041], [1.988, 4.888, 17.39], [2.441, 10.11, 17.453], [3.919, 3.098, 23.224], [5.698, 1.16, 19.156], [3.893, 8.797, 17.981], [5.737, 6.349, 19.176], [0.108, 5.139, 10.581], [7.671, 6.645, 15.144], [6.12, 4.316, 10.734], [8.262, 5.409, 12.968], [0.909, 4.126, 12.36], [-0.186, 7.913, 11.994], [2.236, 0.954, 15.139], [9.249, 4.872, 17.695], [0.538, 7.285, 19.128], [5.434, 2.785, 13.742], [9.761, 8.364, 15.214], [2.528, 5.775, 13.856], [2.905, 7.23, 17.012], [6.285, 7.806, 14.354]]}, "run_times": ["melt and quench of 2 cells with the learned potential PET-MAD, 64 runs (158 atoms): 1,966 to 4,964 s each on 4 vCPUs (AMD EPYC, Intel Xeon).", "r²SCAN relaxation, 126 runs (158 atoms): 101 to 1,729 s each on 16 vCPUs (AMD EPYC, Intel Xeon).", "HSE06 single point, 4 runs (158 atoms): 410 to 620 s each on 16 vCPUs (AMD EPYC)."]}